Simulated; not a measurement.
{"formula": "PbMnPuO6", "space_group": "P-31c", "property": "band gap", "method": {"name": "HSE06, without phonons or spin–orbit coupling", "program": "dft", "known_error": "We have no test on such magnets, and in our tests on four magnetic dioxides of actinides HSE06 missed the measured gap by 0.3 eV on average."}, "notes": ["The least direct gap is taken within one spin.", "HSE06's band edges were sought on its k-mesh, at points where the ground state's bands lie at or near their edges, and where its own levels pointed to a narrower gap. So a place that symmetry doesn't fix is usually taken from those bands, and is only rough.", "Spin–orbit coupling, which is left out, splits a partly filled f shell, and may change this gap markedly.", "Coordinates of k are in the reciprocal axes of the conventional cell.", "The remaining notes are on the crystal's structure and ground state.", "A partly filled 5f shell has several states in r²SCAN, and a calculation can end in one that is up to 0.1 eV per atom above the lowest, with another gap and another ranking of the magnetic orders.", "r²SCAN puts the filled 5f levels of plutonium too high and the empty ones too low, so the real gap may be much wider than r²SCAN's, as it was by 1.5 to 2 eV in our tests of three dioxides.", "r²SCAN can choose the wrong magnetic order, or give one to a crystal that really has none."], "caution": "The crystal's structure or ground state is in some doubt; see the notes after the results.", "structure": {"cell": {"a": 5.287, "c": 10.624}, "sites": [["Pb", "2b", 0, 0, 0], ["Mn", "2c", "1/3", "2/3", 0.25], ["Pu", "2d", "2/3", "1/3", 0.25], ["O", "12i", 0.0226, 0.3826, 0.1494]], "relaxed_in": "r²SCAN", "starting_structure": "a calculated one from the Alexandria database"}, "values": {"band_gap_eV": 1.93, "gap_type": "between opposite spins", "valence_top_at": "Γ", "conduction_bottom_at": "near k = (0.15, −0.08, 0.04)", "least_direct_gap_eV": 2.12, "least_direct_gap_at": "Γ", "band_gap_with_spin_orbit_eV": null}, "ground_state": {"method": "r²SCAN", "program": "dft", "energy_above_hull_meV_per_atom": 92, "band_gap_eV": 0.83, "band_gap_with_spin_orbit_eV": 0.79, "magnetic_order": "ferromagnetic", "kind_of_order_is_decided_in_this_method": false}, "notes_on_the_results": {"notes": ["The valence top is in the minority spin, and the conduction bottom in the other.", "At their nearest, the two edges' k-points lie 0.18 Å⁻¹ apart.", "HSE06 with spin–orbit coupling isn't set up here for magnets. The change that the coupling makes in r²SCAN would leave a gap of 1.89 eV, but what it does to this partly filled shell there needn't hold in HSE06.", "The remaining notes are on the crystal's structure and ground state.", "The ground state's moments on plutonium are the spins alone, without the orbital moments that spin–orbit coupling brings. The real moments on plutonium, and their order, may be quite different, or they may vanish.", "The magnetic order is undecided, since the lowest states are too close to rank with confidence.", "The gap depends on the order: in r²SCAN and on the same k-points, another state, with opposed spins and no net moment, has a gap that is 0.09 eV wider.", "A distortion to a lower symmetry strains the crystal by up to 0.5% and shifts atoms by up to 0.05 Å, which is averaged out in the structure that is given."]}, "run_times": {"this_property": ["HSE06 single point with band energies, 2 runs (18 atoms, 30 k-points, bands at 8 k-points, spin-polarised): 8.0 to 10 min each on 16 vCPUs (Intel Xeon).", "PBEsol+U single point, 2 runs (18 atoms, 12 k-points, spin-polarised): 55 to 57 s each on 4 vCPUs (Intel Xeon).", "PBEsol+U search for the lowest filling of the orbitals (18 atoms, 12 k-points, spin-polarised, light settings): 2.9 min on 4 vCPUs (Intel Xeon).", "Together these used 5.2 vCPU-hours."]}}